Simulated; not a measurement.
{"series": "Core levels after adsorption of the carboxylic acids, RCOOH, on bare monoclinic ZrO₂(-111)", "what_changes": "the group R", "about": "These values are gathered from the members' own records, and the series may have further members that aren't given here. A pair of members is compared in the methods that have both. The methods disagree on it if two put it in opposite orders, each by more than any stated margin, and it's otherwise too close to tell if one is within that margin. Signs are counted likewise. A percentage is null where the mean size is within the margin. Agreement between methods doesn't show that they're right.", "quantities": [{"quantity": "O 1s binding energy from the clean face's vacuum level, in eV", "methods_and_checks": ["Plane-wave PAW DFT in VASP 6.6.1, as the difference of total energies with and without a core hole, corrected on a surface for the hole's periodic images. Each functional takes the same structure, which r²SCAN+rVV10 in our DFT code relaxed, mostly from a learned potential's proposal. Each element's binding energies are tied to one measured line, so the functionals' agreement on their size shows little, and it's their changes between members that test them. The runs have a frozen core, and on our test molecules r²SCAN's 2p shifts of Al, Si, P and S were on average 6 to 7% larger than all-electron PySCF's, by up to 0.6 eV, and some metals' were off by as large a share or more. A small shift whose initial- and final-state parts nearly cancel can be off by a larger one. A member with unlike atoms of an element gives the sort that its note names. Unless the quantity names an element, that atom can be of another element from one member to the next, as the one that binds comes first. Outside metals each face has its own zero, its vacuum level, so a change of binding energy between faces includes that of their potentials, and spectra wouldn't show it as it stands. Members can differ in their site and coverage, and their own records have the known errors."], "members": [{"member": "HCOOH", "note": "1s of O in HCOOH, bonded to C, and to Zr of the surface; its sort is unchecked against measurements", "r²SCAN": 536.43, "HSE06": 536.42, "PBEsol": 536.52}, {"member": "AcOH", "note": "1s of O in AcOH, bonded to C, and to Zr of the surface; its sort is unchecked against measurements", "r²SCAN": 536.33, "HSE06": 536.33, "PBEsol": 536.43}, {"member": "EtCOOH", "note": "1s of O in EtCOOH, bonded to C, and to Zr of the surface; its sort is unchecked against measurements", "r²SCAN": 536.17, "HSE06": 536.13, "PBEsol": 536.28}, {"member": "CF3COOH", "note": "1s of O in CF3COOH, bonded to C, and to Zr of the surface; its sort is unchecked against measurements", "r²SCAN": 536.47, "HSE06": 536.45, "PBEsol": 536.55}], "agreement": {"margin": 0.1, "all methods": {"on_each_member's_sign": {"agree": 4, "disagree": 0}, "on_each_pair's_order": {"agree": 4, "disagree": 0, "too_close_to_tell": 2}}, "HSE06 against r²SCAN": {"on_each_member's_sign": {"agree": 4, "disagree": 0}, "on_each_pair's_order": {"agree": 4, "disagree": 0, "too_close_to_tell": 2}, "mean_difference": -0.0175, "mean_absolute_difference_as_percent_of_the_mean_size": 0.0, "mean_absolute_difference_in_changes_between_members_as_percent_of_their_mean_size": 13.0}, "PBEsol against r²SCAN": {"on_each_member's_sign": {"agree": 4, "disagree": 0}, "on_each_pair's_order": {"agree": 4, "disagree": 0, "too_close_to_tell": 2}, "mean_difference": 0.095, "mean_absolute_difference_as_percent_of_the_mean_size": 0.0, "mean_absolute_difference_in_changes_between_members_as_percent_of_their_mean_size": 10.0}}}, {"quantity": "shift of the named atom's line from the free molecule's, in eV", "methods_and_checks": ["Plane-wave PAW DFT in VASP 6.6.1, as the difference of total energies with and without a core hole, corrected on a surface for the hole's periodic images. Each functional takes the same structure, which r²SCAN+rVV10 in our DFT code relaxed, mostly from a learned potential's proposal. Each element's binding energies are tied to one measured line, so the functionals' agreement on their size shows little, and it's their changes between members that test them. The runs have a frozen core, and on our test molecules r²SCAN's 2p shifts of Al, Si, P and S were on average 6 to 7% larger than all-electron PySCF's, by up to 0.6 eV, and some metals' were off by as large a share or more. A small shift whose initial- and final-state parts nearly cancel can be off by a larger one. A member with unlike atoms of an element gives the sort that its note names. Unless the quantity names an element, that atom can be of another element from one member to the next, as the one that binds comes first. Outside metals each face has its own zero, its vacuum level, so a change of binding energy between faces includes that of their potentials, and spectra wouldn't show it as it stands. Members can differ in their site and coverage, and their own records have the known errors."], "members": [{"member": "HCOOH", "note": "1s of O in HCOOH, bonded to C, and to Zr of the surface; counted from free HCOOH's O bonded to C; its sort is unchecked against measurements", "PBEsol": -2.44}, {"member": "AcOH", "note": "1s of O in AcOH, bonded to C, and to Zr of the surface; counted from free AcOH's O bonded to C; its sort is unchecked against measurements", "HSE06": -1.87, "PBEsol": -1.83}, {"member": "EtCOOH", "note": "1s of O in EtCOOH, bonded to C, and to Zr of the surface; counted from free EtCOOH's O bonded to C; its sort is unchecked against measurements", "HSE06": -1.93, "PBEsol": -1.84}, {"member": "CF3COOH", "note": "1s of O in CF3COOH, bonded to C, and to Zr of the surface; counted from free CF3COOH's O bonded to C; its sort is unchecked against measurements", "r²SCAN": -3.0, "HSE06": -3.05, "PBEsol": -2.93}]}, {"quantity": "C 1s binding energy from the clean face's vacuum level, in eV", "methods_and_checks": ["Plane-wave PAW DFT in VASP 6.6.1, as the difference of total energies with and without a core hole, corrected on a surface for the hole's periodic images. Each functional takes the same structure, which r²SCAN+rVV10 in our DFT code relaxed, mostly from a learned potential's proposal. Each element's binding energies are tied to one measured line, so the functionals' agreement on their size shows little, and it's their changes between members that test them. The runs have a frozen core, and on our test molecules r²SCAN's 2p shifts of Al, Si, P and S were on average 6 to 7% larger than all-electron PySCF's, by up to 0.6 eV, and some metals' were off by as large a share or more. A small shift whose initial- and final-state parts nearly cancel can be off by a larger one. A member with unlike atoms of an element gives the sort that its note names. Unless the quantity names an element, that atom can be of another element from one member to the next, as the one that binds comes first. Outside metals each face has its own zero, its vacuum level, so a change of binding energy between faces includes that of their potentials, and spectra wouldn't show it as it stands. Members can differ in their site and coverage, and their own records have the known errors."], "members": [{"member": "HCOOH", "note": "1s of C in HCOOH, bonded to H and 2 O, and to O of the surface; its sort is unchecked against measurements", "r²SCAN": 294.45, "HSE06": 294.62, "PBEsol": 294.33}, {"member": "AcOH", "note": "1s of C in AcOH, bonded to 2 O and C, and to O of the surface; its sort is unchecked against measurements", "r²SCAN": 294.45, "HSE06": 294.65, "PBEsol": 294.39}, {"member": "EtCOOH", "note": "1s of C in EtCOOH, bonded to 2 O and C, and to O of the surface; its sort is unchecked against measurements", "r²SCAN": 294.07, "HSE06": 294.27, "PBEsol": 294.02}, {"member": "CF3COOH", "note": "1s of C in CF3COOH, bonded to 2 O and C, and to O of the surface; its sort is unchecked against measurements", "r²SCAN": 294.63, "HSE06": 294.85, "PBEsol": 294.52}], "agreement": {"margin": 0.1, "all methods": {"on_each_member's_sign": {"agree": 4, "disagree": 0}, "on_each_pair's_order": {"agree": 5, "disagree": 0, "too_close_to_tell": 1}}, "HSE06 against r²SCAN": {"on_each_member's_sign": {"agree": 4, "disagree": 0}, "on_each_pair's_order": {"agree": 5, "disagree": 0, "too_close_to_tell": 1}, "mean_difference": 0.198, "mean_absolute_difference_as_percent_of_the_mean_size": 0.1, "mean_absolute_difference_in_changes_between_members_as_percent_of_their_mean_size": 8.9}, "PBEsol against r²SCAN": {"on_each_member's_sign": {"agree": 4, "disagree": 0}, "on_each_pair's_order": {"agree": 5, "disagree": 0, "too_close_to_tell": 1}, "mean_difference": -0.085, "mean_absolute_difference_as_percent_of_the_mean_size": 0.0, "mean_absolute_difference_in_changes_between_members_as_percent_of_their_mean_size": 15.5}}}, {"quantity": "shift from the substrate's own line, of a surface atom that the species has changed, in eV", "methods_and_checks": ["Plane-wave PAW DFT in VASP 6.6.1, as the difference of total energies with and without a core hole, corrected on a surface for the hole's periodic images. Each functional takes the same structure, which r²SCAN+rVV10 in our DFT code relaxed, mostly from a learned potential's proposal. Each element's binding energies are tied to one measured line, so the functionals' agreement on their size shows little, and it's their changes between members that test them. The runs have a frozen core, and on our test molecules r²SCAN's 2p shifts of Al, Si, P and S were on average 6 to 7% larger than all-electron PySCF's, by up to 0.6 eV, and some metals' were off by as large a share or more. A small shift whose initial- and final-state parts nearly cancel can be off by a larger one. A member with unlike atoms of an element gives the sort that its note names. Unless the quantity names an element, that atom can be of another element from one member to the next, as the one that binds comes first. Outside metals each face has its own zero, its vacuum level, so a change of binding energy between faces includes that of their potentials, and spectra wouldn't show it as it stands. Members can differ in their site and coverage, and their own records have the known errors."], "members": [{"member": "HCOOH", "note": "3d5/2 of surface Zr bonded to 6 O, and to O of the species; its sort is unchecked against measurements", "r²SCAN": -0.08, "HSE06": -0.08, "PBEsol": -0.07}, {"member": "AcOH", "note": "3d5/2 of surface Zr bonded to 6 O, and to O of the species; its sort is unchecked against measurements", "r²SCAN": -0.09, "HSE06": -0.09, "PBEsol": -0.09}, {"member": "EtCOOH", "note": "3d5/2 of surface Zr bonded to 5 O, and to O of the species; its sort is unchecked against measurements", "r²SCAN": -0.11, "HSE06": -0.1, "PBEsol": -0.11}, {"member": "CF3COOH", "note": "3d5/2 of surface Zr bonded to 5 O, and to O of the species; its sort is unchecked against measurements", "r²SCAN": -0.06, "HSE06": -0.05, "PBEsol": -0.06}], "agreement": {"margin": 0.1, "all methods": {"on_each_member's_sign": {"agree": 0, "disagree": 0, "too_close_to_tell": 4}, "on_each_pair's_order": {"agree": 0, "disagree": 0, "too_close_to_tell": 6}}, "HSE06 against r²SCAN": {"on_each_member's_sign": {"agree": 0, "disagree": 0, "too_close_to_tell": 4}, "on_each_pair's_order": {"agree": 0, "disagree": 0, "too_close_to_tell": 6}, "mean_difference": 0.005, "mean_absolute_difference_as_percent_of_the_mean_size": null, "mean_absolute_difference_in_changes_between_members_as_percent_of_their_mean_size": null}, "PBEsol against r²SCAN": {"on_each_member's_sign": {"agree": 1, "disagree": 0, "too_close_to_tell": 3}, "on_each_pair's_order": {"agree": 0, "disagree": 0, "too_close_to_tell": 6}, "mean_difference": 0.0025, "mean_absolute_difference_as_percent_of_the_mean_size": null, "mean_absolute_difference_in_changes_between_members_as_percent_of_their_mean_size": null}}}]}